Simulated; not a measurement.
{"material": "amorphous P₀.₅Ti₀.₅O₁.₉₃N₀.₂₁ on GaN", "family": "amorphous insulators on GaN and silicon carbide", "design": {"channel": "GaN", "host": "Ti", "guest": "P", "share": 0.5, "nitrogen": 0.1}, "what": "one cell of amorphous P₀.₅Ti₀.₅O₁.₉₃N₀.₂₁", "formula": "Ti17N7O66P17", "method": "Quenched from the melt with the learned potential PET-MAD, which also gave the vibrations, and relaxed with its cell in r²SCAN (our DFT code). The gap with vibrations is from one snapshot, so its difference from the gap at rest is noisy. A gap is at Γ. It passes over one filled level for every 20 anions, and up to as many empty ones that are spread over fewer than ten atoms. The optical permittivity is from r²SCAN in VASP.", "check_against_measurements": {"summary": "Barriers for holes were compared with 18 photoemission values from three groups, mostly of simple oxides on GaN. A change of insulator within one group's values was 0.63 eV off, against 1.03 eV for predicting no change, but among the metal oxides alone it was hardly better than predicting no change. Barriers for electrons failed the same check (1.6 eV off, no better than no change), and oxynitrides, the interface's own dipole and the other properties are unchecked.", "properties": {"barrier for holes": {"bar": "missed, with an error in a change of 0.63 eV, where 0.5 was allowed and predicting no change gives 1.03", "least_change_taken_as_resolved": "0.65 eV"}}, "failed": {"barrier for electrons": "an error in a change of 1.63 eV, against a bar of 0.50 and 1.60 for predicting no change"}}, "known_limit": "Against 12 measured cases on GaN and SiC, ten of this method's conduction edges were within about 0.8 eV, as often high as low. MgO's was about 3 eV too low, and that of an oxide of Al and Ti 1.5 eV too high. So a change in the barrier for electrons between insulators was no better than predicting none.", "caveats": ["By our own rule, a cell is partly crystallised if its cations' strongest Bragg peak is over half a perfect crystal's. Glassy ones have 0.15 to 0.4 of it, and some lie between.", "The hybrid's gaps of these glasses can miss those of real films by about 2 eV either way. Silica's is 9.9 eV against a measured 8.9 (Afanas'ev and Stesmans, 2000), and MgO's barriers on GaN are 2.3 eV for holes and 0.1 for electrons, against a measured 1.2 and 2.8 (Supardan and colleagues, 2019)."], "quench_ps": 14.4, "partly_crystallised": false, "density_g_cm3": 2.304, "optical_permittivity_zz": 2.959, "gap_ev": {"r2scan": 3.164, "hse06": 4.309, "dielectric_dependent_pbe0": 5.912, "dielectric_dependent_pbe0_with_vibrations": 5.54}, "cations": {"P": {"anions_around": 4.0, "median_bond_angstrom": 1.547}, "Ti": {"anions_around": 4.824, "median_bond_angstrom": 1.899}}, "largest_force_left_ev_angstrom": 0.052, "structure_from_learned_potential": {"lattice_angstrom": [[12.054, 0.0, 0.0], [0.0, 12.054, 0.0], [0.0, 0.0, 12.054]], "sites_fractional": [["O", 0.9548, 0.8398, 0.415], ["O", 0.2439, 0.6572, 0.9213], ["O", 0.8082, 0.0595, 0.1989], ["O", 0.1885, 0.0751, 0.3309], ["P", 0.5315, 0.7622, 0.4499], ["P", 0.9724, 0.3079, 0.468], ["P", 0.4948, 0.4346, 0.58], ["Ti", 0.7439, 0.753, 0.0929], ["P", 0.9721, 0.6735, 0.6901], ["Ti", 0.7056, 0.0827, 0.928], ["O", 0.0254, 0.0398, 0.4579], ["O", 0.213, 0.2065, 0.1229], ["O", 0.3584, 0.0345, 0.874], ["O", 0.7065, 0.7332, 0.9506], ["O", 0.2529, 0.7014, 0.5795], ["O", 0.1017, 0.7802, 0.0586], ["O", 0.8209, 0.4613, 0.5774], ["Ti", 0.7294, 0.7209, 0.8068], ["O", 1.0, 0.1082, 0.2568], ["O", 0.5737, 0.4928, 0.2101], ["O", 0.1953, 0.5529, 0.4253], ["O", 0.773, 0.0723, 0.7854], ["O", 0.1752, 0.5721, 0.1215], ["P", 0.4671, 0.0504, 0.8113], ["O", 0.4825, 0.1426, 0.4329], ["N", 0.5504, 0.8944, 0.4615], ["O", 0.3209, 0.7954, 0.7888], ["O", 0.4615, 0.3104, 0.311], ["O", 0.4114, 0.7324, 0.4161], ["N", 0.414, 0.7469, 0.985], ["O", 0.9459, 0.7705, 0.6097], ["O", 0.0131, 0.2222, 0.0554], ["Ti", 0.076, 0.5296, 0.3479], ["Ti", 0.5679, 0.8811, 0.6383], ["Ti", 0.3065, 0.1197, 0.0073], ["O", 0.0641, 0.2344, 0.408], ["O", 0.7785, 0.6357, 0.1748], ["N", 0.9812, 0.4457, 0.435], ["O", 0.0801, 0.7143, 0.7514], ["Ti", 0.9969, 0.9115, 0.5523], ["O", 0.7285, 0.8686, 0.1972], ["P", 0.4891, 0.6584, 0.0567], ["O", 0.9665, 0.8388, 0.2135], ["O", 0.2835, 0.7996, 0.1815], ["O", 0.1308, 0.8985, 0.6161], ["O", 0.6147, 0.0316, 0.2585], ["O", 0.5084, 0.3706, 0.9051], ["Ti", 0.4312, 0.4482, 0.2416], ["P", 0.7979, 0.97, 0.714], ["O", 0.5791, 0.7115, 0.1311], ["O", 0.6619, 0.0032, 0.0586], ["Ti", 0.6652, 0.5919, 0.2683], ["P", 0.7036, 0.992, 0.1776], ["O", 0.2814, 0.0056, 0.1082], ["O", 0.8906, 0.7986, 0.0339], ["Ti", 0.7325, 0.3989, 0.462], ["Ti", 0.2619, 0.7001, 0.0791], ["O", 0.6359, 0.2163, 0.9406], ["P", 0.3524, 0.7027, 0.8722], ["O", 0.4183, 0.614, 0.8084], ["O", 0.0302, 0.6746, 0.3154], ["Ti", 0.2578, 0.9434, 0.2395], ["Ti", 0.3284, 0.6111, 0.4725], ["O", 0.1407, 0.8566, 0.3246], ["N", 0.9929, 0.3312, 0.5973], ["O", 0.6056, 0.4708, 0.5253], ["Ti", 0.537, 0.5138, 0.8327], ["P", 0.029, 0.8015, 0.3217], ["O", 0.6586, 0.5822, 0.7908], ["O", 0.6112, 0.7004, 0.3707], ["P", 0.5051, 0.2694, 0.4255], ["O", 0.8747, 0.6606, 0.7705], ["N", 0.4317, 0.2002, 0.0133], ["O", 0.8098, 0.8679, 0.7858], ["Ti", 0.9338, 0.0956, 0.1086], ["P", 0.135, 0.2492, 0.0348], ["O", 0.4667, 0.9952, 0.6959], ["P", 0.071, 0.1071, 0.3605], ["P", 0.9509, 0.4585, 0.5777], ["P", 0.1841, 0.4479, 0.14], ["O", 0.5707, 0.0106, 0.8717], ["O", 0.3012, 0.4089, 0.1599], ["O", 0.513, 0.4264, 0.705], ["O", 0.4086, 0.5315, 0.5704], ["P", 0.9975, 0.8413, 0.0842], ["O", 0.4837, 0.1836, 0.8024], ["O", 0.5505, 0.7298, 0.5722], ["Ti", 0.5101, 0.0088, 0.3679], ["O", 0.3957, 0.6059, 0.1301], ["N", 0.4473, 0.3255, 0.5276], ["O", 0.1383, 0.3835, 0.0347], ["O", 0.8397, 0.1072, 0.9946], ["P", 0.5104, 0.2467, 0.9211], ["O", 0.6082, 0.8019, 0.7535], ["O", 0.1051, 0.4218, 0.2366], ["O", 0.01, 0.9678, 0.0631], ["O", 0.3922, 0.5251, 0.3527], ["O", 0.9037, 0.9921, 0.6457], ["O", 0.7025, 0.9564, 0.628], ["O", 0.7461, 0.4958, 0.3521], ["Ti", 0.2007, 0.7821, 0.6856], ["O", 0.5411, 0.5698, 0.9837], ["O", 0.1828, 0.2018, 0.9273], ["O", 0.8539, 0.2776, 0.4331], ["O", 0.3869, 0.9593, 0.308], ["O", 0.6335, 0.2821, 0.4233], ["N", 0.0059, 0.5614, 0.6318]]}, "structure_after_r2scan": {"lattice_angstrom": [[12.064, 0.135, 0.273], [0.135, 11.937, -0.077], [0.273, -0.077, 12.492]], "sites_fractional": [["O", 0.95, 0.8309, 0.4156], ["O", 0.2328, 0.6545, 0.9251], ["O", 0.795, 0.0589, 0.1975], ["O", 0.179, 0.066, 0.3198], ["P", 0.5378, 0.7714, 0.4536], ["P", 0.9744, 0.3049, 0.4629], ["P", 0.4946, 0.4411, 0.5765], ["Ti", 0.7357, 0.7476, 0.0825], ["P", 0.9743, 0.6666, 0.6831], ["Ti", 0.7112, 0.0838, 0.932], ["O", 0.0199, 0.0328, 0.4528], ["O", 0.2116, 0.2015, 0.1362], ["O", 0.3654, 0.0305, 0.8909], ["O", 0.7223, 0.7188, 0.9403], ["O", 0.2599, 0.7101, 0.586], ["O", 0.1001, 0.7789, 0.0674], ["O", 0.8248, 0.4642, 0.572], ["Ti", 0.73, 0.7118, 0.8002], ["O", 0.9863, 0.1002, 0.2617], ["O", 0.5787, 0.5102, 0.2209], ["O", 0.1879, 0.5779, 0.4352], ["O", 0.7817, 0.0666, 0.7934], ["O", 0.1823, 0.5691, 0.1287], ["P", 0.4724, 0.0457, 0.8237], ["O", 0.4839, 0.1531, 0.4185], ["N", 0.5506, 0.9053, 0.4671], ["O", 0.3025, 0.7979, 0.7958], ["O", 0.4684, 0.3252, 0.3077], ["O", 0.4194, 0.7388, 0.4236], ["N", 0.3987, 0.7483, 0.9788], ["O", 0.9487, 0.7608, 0.6033], ["O", 0.0132, 0.2223, 0.0723], ["Ti", 0.0866, 0.5303, 0.3521], ["Ti", 0.5705, 0.8811, 0.6438], ["Ti", 0.3155, 0.1179, 0.0211], ["O", 0.0625, 0.2267, 0.4003], ["O", 0.7692, 0.6352, 0.1677], ["N", 0.9931, 0.4424, 0.4365], ["O", 0.0758, 0.7108, 0.7445], ["Ti", 0.9951, 0.905, 0.5474], ["O", 0.7233, 0.8644, 0.1871], ["P", 0.4842, 0.6664, 0.0429], ["O", 0.9594, 0.8359, 0.2186], ["O", 0.282, 0.7973, 0.1795], ["O", 0.1239, 0.8986, 0.613], ["O", 0.5979, 0.0231, 0.2486], ["O", 0.5065, 0.3717, 0.896], ["Ti", 0.4354, 0.4613, 0.2383], ["P", 0.7979, 0.966, 0.716], ["O", 0.572, 0.7308, 0.1019], ["O", 0.6619, 0.0024, 0.0559], ["Ti", 0.678, 0.594, 0.2799], ["P", 0.695, 0.9885, 0.1719], ["O", 0.3063, 0.0065, 0.1232], ["O", 0.8904, 0.7947, 0.0411], ["Ti", 0.7373, 0.4012, 0.4615], ["Ti", 0.2566, 0.7008, 0.0781], ["O", 0.6375, 0.2187, 0.9364], ["P", 0.3377, 0.7034, 0.8724], ["O", 0.4092, 0.6173, 0.8059], ["O", 0.0248, 0.6665, 0.3073], ["Ti", 0.2617, 0.9397, 0.2437], ["Ti", 0.3286, 0.6224, 0.4716], ["O", 0.135, 0.8479, 0.3201], ["N", 0.9898, 0.3223, 0.5886], ["O", 0.6113, 0.4731, 0.5308], ["Ti", 0.5293, 0.515, 0.8245], ["P", 0.0233, 0.7951, 0.3194], ["O", 0.6532, 0.5767, 0.7804], ["O", 0.6191, 0.7116, 0.3706], ["P", 0.5095, 0.28, 0.4156], ["O", 0.8732, 0.6514, 0.7599], ["N", 0.4342, 0.2061, 0.015], ["O", 0.8088, 0.8593, 0.7784], ["Ti", 0.9254, 0.0968, 0.1149], ["P", 0.1363, 0.2443, 0.052], ["O", 0.4671, 0.9903, 0.7121], ["P", 0.0612, 0.0982, 0.3554], ["P", 0.9543, 0.4538, 0.5737], ["P", 0.2001, 0.4446, 0.1461], ["O", 0.5783, 0.0084, 0.8756], ["O", 0.3204, 0.4079, 0.1482], ["O", 0.4985, 0.4311, 0.6977], ["O", 0.4136, 0.5427, 0.5591], ["P", 0.9917, 0.8383, 0.0931], ["O", 0.4853, 0.1797, 0.8103], ["O", 0.5596, 0.7345, 0.5686], ["Ti", 0.503, 0.0094, 0.3684], ["O", 0.4007, 0.6109, 0.1237], ["N", 0.4504, 0.3349, 0.5184], ["O", 0.1432, 0.3798, 0.0525], ["O", 0.8388, 0.1121, 0.0012], ["P", 0.5113, 0.2485, 0.9203], ["O", 0.6087, 0.7992, 0.7513], ["O", 0.1356, 0.4187, 0.2516], ["O", 0.002, 0.9662, 0.0721], ["O", 0.3771, 0.5364, 0.3434], ["O", 0.9013, 0.9864, 0.6425], ["O", 0.7002, 0.9619, 0.639], ["O", 0.7599, 0.4979, 0.3553], ["Ti", 0.1949, 0.7879, 0.6878], ["O", 0.5383, 0.5768, 0.9689], ["O", 0.1874, 0.1948, 0.9476], ["O", 0.8562, 0.2802, 0.4302], ["O", 0.3795, 0.9499, 0.3254], ["O", 0.6375, 0.2912, 0.4126], ["N", 0.0129, 0.5505, 0.6305]]}, "run_times": ["r²SCAN and HSE06 on the channel's crystal in our DFT code (4 atoms): 11 s on 16 vCPUs (Intel Xeon).", "melt, quench and vibrations of the glass with PET-MAD, 6 runs (107 atoms): 1,979 to 2,459 s each on 4 vCPUs (AMD EPYC).", "r²SCAN relaxation of the glass in our DFT code, 6 runs (107 atoms): 301 to 857 s each on 16 vCPUs (Intel Xeon).", "levels of the glass in our DFT code, once with HSE06 and twice with dielectric-dependent PBE0, 6 runs (107 atoms): 351 to 871 s each on 16 vCPUs (Intel Xeon).", "melt and quench of the insulator on the channel with PET-MAD, 10 runs (290 atoms): 789 to 1,749 s each on 16 vCPUs (AMD EPYC, Intel Xeon).", "r²SCAN relaxation of the stack in our DFT code, 10 runs (380 atoms): 482 to 1,601 s each on 16 vCPUs (Intel Xeon)."]}